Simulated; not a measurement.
{"formula": "ScInO3", "space_group": "R-3", "property": "elastic stiffness", "method": {"name": "r²SCAN, from the stresses under strains of about 1% with the atoms relaxed, at 0 K", "program": "dft", "known_error": "In our tests of r²SCAN on semiconductors and insulators without moments, the bulk modulus was typically 6% from the measured one (167 crystals), and the shear modulus 4%, mostly too high (57)."}, "notes": ["The constants are the independent ones, in Voigt's notation, with x along a and y in the plane of a and b.", "The first three moduli are a polycrystal's, as Hill's means of Reuss's and Voigt's bounds, and they give the sound speeds and the Debye temperature. The hydrostatic bulk modulus is a single crystal's, in the limit of zero pressure. The minimum conductivity is Cahill's estimate of what vibrations alone would carry in the same solid fully disordered, at high temperature, and isn't the crystal's.", "An elastically stable crystal can still have unstable vibrations.", "The remaining notes are on the crystal's structure and ground state.", "The gap in r²SCAN is typically 20 to 30% too narrow, by our tests."], "values": {"bulk_modulus_GPa": 183, "shear_modulus_GPa": 77.4, "young_modulus_GPa": 204, "poisson_ratio": 0.31, "elastically_stable": true, "elastic_constants_GPa": {"C11": 313, "C12": 159, "C13": 120, "C33": 248, "C44": 77.6, "C14": 9.5, "C15": -0.3}, "density_g_per_cm3": 5.65, "hydrostatic_bulk_modulus_GPa": 181, "bulk_modulus_bounds_GPa": [181, 186], "shear_modulus_bounds_GPa": [76.7, 78.1], "universal_anisotropy_index": 0.12, "bulk_over_shear_modulus": 2.37, "young_moduli_along_x_y_z_GPa": [213, 213, 187], "linear_compressibilities_along_x_y_z_per_TPa": [1.45, 1.45, 2.64], "longitudinal_sound_speed_km_per_s": 7.12, "transverse_sound_speed_km_per_s": 3.7, "mean_sound_speed_km_per_s": 4.14, "debye_temperature_K": 535, "minimum_lattice_thermal_conductivity_W_per_m_K": 1.5}, "structure": {"cell": {"a": 5.418, "c": 14.408}, "sites": [["Sc", "6c", 0, 0, 0.1455], ["In", "6c", 0, 0, 0.3579], ["O", "18f", 0.0082, 0.3029, 0.7519]], "relaxed_in": "r²SCAN", "starting_structure": "a calculated one from the Open Quantum Materials Database"}, "ground_state": {"method": "r²SCAN", "program": "dft", "energy_above_hull_meV_per_atom": 37, "magnetic_order": "none"}, "run_times": {"this_property": ["r²SCAN relaxation in a fixed cell for the elastic constants, 2 runs (10 atoms, 162 k-points): 26 s (5 steps) and 54 s (4 steps) on 4 vCPUs (AMD EPYC).", "r²SCAN relaxation in a fixed cell for the elastic constants, 2 runs (10 atoms, 162 k-points, 4 steps): 7 to 11 s each on 16 vCPUs (AMD EPYC).", "Together these used 10 vCPU-minutes."]}}